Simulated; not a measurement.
{"film": "amorphous In–Ga–Zn oxide (In:Ga:Zn = 2:1:2)", "defect": "an oxygen vacancy", "method": "Plane-wave PAW DFT in VASP 6.6.1, with the potentials In_d, Ga_d_GW, Zn, O and H, at 450 eV, in a periodic amorphous cell of about 72 metal atoms, made self-consistent at the one k-point (¼, ¼, ¼). Each run begins with a rough one in PBEsol, which in a charged cell gives a BRMIX warning, as it starts from neutral atoms. Every run is a single point at a structure that r²SCAN relaxed in our DFT code, in a cell that a learned potential had quenched. A defect's structure is a minimum from a search about one site. It needn't be the lowest there, nor its charge the stable one. The cell has one defect for about 100 O, and a uniform background cancels any charge. Its O are matched to the perfect film's by the least movement, which also names any vacant site, and a distance from the defect is from the nearest of that site and its H. r²SCAN and LAK are meta-GGAs, and HSE06 is a screened hybrid. A shift is a core electron's binding energy, as XPS sees it, less its element's mean in the perfect cell. An initial-state shift has no hole, and is that of the depth of r²SCAN's 1s level, for the metals too. A shift with the hole comes from the cost in total energy of taking an electron from one atom's O 1s, In 3d, Ga 2p or Zn 2p shell and out of the cell, while the valence electrons relax, without spin, and the atoms and the other core electrons are held. That cost less the 1s level's depth is set against its mean over eight O, or two atoms of that metal, drawn at random from the perfect cell, and the difference is added to the initial-state shift. A defect's cell is aligned with the perfect one on the levels of the half of the atoms that lie furthest from the defect. The atoms described are any hydroxyl's O, the nearest metal to any H on metal and, where electrons are trapped, the nearby metal or pair of metals whose spheres gain most s electrons in r²SCAN. Beside an H, those must also match the metals that hold the electrons in our DFT code. If that leaves no O or no metal, the most changed one is added, which is that within 4 Å whose 1s level the defect moves most, up or down. In, Ga and Zn count as bonded to O within 2.65, 2.35 and 2.5 Å, and to H within 2.45, 2.2 and 2.25, and H to O within 1.3.", "film's_making": "The film is modelled by 7 cubic, periodic and stoichiometric cells of 161 atoms, with no surface and no hydrogen of their own. A learned potential cooled each from a melt, at 10 K/ps from 1,900 to 700 K, at no pressure. 1 more of this film's cells was dropped for beginning to crystallise. r²SCAN relaxed the cells to zero pressure, though a cube keeps a shear stress of about 1 GPa, and aged them: it put a vacancy (neutral, and +2) or a proton at each O, or a hydride beside each metal atom, relaxed, undid that and relaxed again, and kept any form that was over 0.04 eV lower with no O–O or metal–metal bond. A wider search can still find lower ones. A sputtered or ALD film isn't made so, and its structure may differ.", "known_errors": "An initial-state shift can have the wrong sign beside a defect: in our first 450 or so defects, r²SCAN's hole added 0.4 to 1.0 eV at a hydroxyl, and took 0.3 to 1.0 eV from a metal with trapped electrons, 0.2 ± 0.1 from a hydride's metal and 0.1 ± 0.2 from an O beside a vacancy. Beside a charged defect that was alone, with no free carriers, the shifts would be roughly 0.2 eV higher for each positive charge and lower for each negative one, which can be 100% of them, and that isn't added. The few drawn atoms leave the zero of the shifts with a hole unsure by about 0.04 eV, or 8% of a shift of 0.5 eV. In five defects' cells, a cutoff of 600 eV or four k-points moved r²SCAN's shifts by at most 0.01 eV, or 2% of their mean size. Between gases, such shifts were within about 5% of those of PySCF with all electrons, though each metal had only two or three gases. No larger cell was tried, and no second code has repeated a film.", "lab_check": "Against hydroxyls' measured O 1s shifts in eight crystalline hydroxides and oxyhydroxides, r²SCAN's were 14% (0.16 eV) off on average, mostly too small, which passes our bar of 25%. LAK's and HSE06's were 12% off. In amorphous InGaZnO₄, ZnGa₂O₄ and ZnAl₂O₄, seven separations of O 1s from a metal's line, less the same in that metal's own oxide, were 92% (0.23 eV) off in r²SCAN, which misses that bar, though the sources themselves scatter by 0.1 to 0.3 eV. The shifts of metal–metal bonds in GaSe and InSe had the right sign and were 33% too small, but are too few for a test. No shift at a vacancy or a hydride was checked.", "series": "XPS shifts: oxygen vacancies in amorphous In–Ga–Zn oxide (In:Ga:Zn = 2:1:2)", "cell": {"name": "cell 6, site 78", "atoms_with_no_defect": "In28 Ga14 Zn28 O91", "side_Å": 12.82, "film's_density_g/cm³": 6.03}, "charge": "0", "metals_about_the_vacant_site_in_the_perfect_film": "InZn3", "atoms_within_4_Å_of_the_defect_or_described_below,_by_their_numbers_in_this_cell,_xyz_in_Å": "the vacant site: 0.00 0.00 0.00; Zn 47: 0.58 1.28 -0.40; In 5: 0.48 -0.55 1.80; Zn 49: 1.13 -0.63 -1.92; O 138: -0.11 0.96 -2.21; Zn 68: -1.98 1.35 0.85; O 99: 2.47 0.73 -1.20; O 151: -1.30 0.92 2.56; O 157: 1.89 -2.14 -1.01; O 82: 1.11 3.09 0.01; O 84: -1.80 2.78 -0.36; O 121: -0.42 -2.51 2.18; Zn 63: 3.30 1.63 0.25; Zn 54: 3.23 -1.73 0.40; O 72: 2.29 -2.09 2.08; In 9: -1.86 2.34 -2.48; O 115: 2.69 2.09 1.99", "about_this_form": ["Zn 68 gains under 0.2 e of Bader charge in our DFT code's r²SCAN, or a tenth of the two trapped electrons, so it isn't counted as sharing them."], "atoms": [{"line": "O 1s of atom 115", "is": "the most changed O within 4 Å", "neighbours_(and_how_many_O_each_metal_has)": "Ga at 1.89 Å (5 O), Zn at 1.90 Å (4 O), Zn at 1.91 Å (5 O)", "from_the_defect_Å": 3.95, "in_the_perfect_film": "Ga at 1.91 Å (5 O), Zn at 1.93 Å (4 O), Zn at 1.97 Å (5 O)", "moved_from_there_Å": 0.75, "initial-state_shift_in_r²SCAN_eV": -0.49, "of_which_the_change_from_the_perfect_film_eV": -0.5, "shift_with_the_hole_eV": {"r²SCAN": -0.43, "LAK": -0.44, "HSE06": -0.48}}, {"line": "In 3d of atom 5", "is": "a metal with a share of the trapped electrons", "neighbours": "O at 2.19, 2.20, 2.40 and 2.43 Å; nearest metal Zn at 2.85 Å", "from_the_defect_Å": 1.94, "in_the_perfect_film": "O at 2.15, 2.16, 2.16, 2.24 and 2.27 Å; nearest metal Zn at 3.11 Å", "moved_from_there_Å": 0.2, "s_electrons_gained_in_r²SCAN": 0.18, "initial-state_shift_in_r²SCAN_eV": 0.47, "of_which_the_change_from_the_perfect_film_eV": 0.0, "shift_with_the_hole_eV": {"r²SCAN": -0.13, "LAK": -0.1, "HSE06": -0.19}}, {"line": "Zn 2p of atom 68", "is": "a metal that gains s electrons but holds little of the trapped ones", "neighbours": "O at 1.89, 1.89 and 1.93 Å; nearest metal Zn at 2.85 Å", "from_the_defect_Å": 2.54, "in_the_perfect_film": "O at 1.98, 1.98, 1.99 and 2.11 Å; nearest metal Zn at 2.89 Å", "moved_from_there_Å": 0.44, "s_electrons_gained_in_r²SCAN": 0.07, "initial-state_shift_in_r²SCAN_eV": 0.91, "of_which_the_change_from_the_perfect_film_eV": 0.59, "shift_with_the_hole_eV": {"r²SCAN": 0.51, "LAK": 0.48, "HSE06": 0.52}}], "other_atoms_within_4_Å": {"columns": "the atom (and its neighbours), its distance from the defect in Å, its initial-state shift in r²SCAN, and the change in that from the perfect film, in eV", "rows": ["Zn 47 (3 O, was 4 O) 1.46 0.84 0.87", "Zn 49 (4 O) 2.32 0.44 -0.08", "O 138 (In2Zn2, was In2GaZn) 2.41 -0.49 -0.26", "O 99 (InZn3) 2.84 -0.42 -0.27", "O 151 (In3Zn) 3.02 0.06 -0.09", "O 157 (GaZn2) 3.02 0.25 -0.12", "O 82 (Ga2Zn, was Ga2Zn2) 3.29 -0.04 0.36", "O 84 (InGaZn) 3.33 0.13 0.23", "O 121 (In2Ga) 3.35 -0.06 0.11", "Zn 63 (4 O) 3.69 -0.26 -0.16", "Zn 54 (4 O) 3.69 0.17 -0.08", "O 72 (In3Zn) 3.74 -0.12 -0.26", "In 9 (6 O) 3.89 -0.74 -0.20"]}, "initial-state_shifts_in_r²SCAN_of_the_cell's_90_O": {"mean_change_from_the_perfect_film_of_the_9_within_4_Å_eV": -0.09, "greatest_eV": {"here": 0.9, "at_the_same_sites_in_the_perfect_film": 0.73}, "number_over_+0.8_eV": {"here": 1, "at_the_same_sites_in_the_perfect_film": 0}}, "mean_seconds_for_one_hole_on_16_vCPUs,_with_the_last_two_starting_from_r²SCAN's_orbitals": {"the start in PBEsol": 237, "r²SCAN": 391, "LAK": 474, "HSE06": 2369}, "run_times": ["r²SCAN ground state, with core levels and field gradients, in VASP, 2 runs (160 to 161 atoms): 481 to 1,058 s each on 16 vCPUs (Intel Xeon).", "single points with a core hole in r²SCAN, then LAK, then HSE06, in VASP, 3 runs (160 atoms): 2,994 to 4,117 s each on 16 vCPUs (AMD EPYC).", "LAK ground state, with core levels and field gradients, in VASP (160 atoms): 685 s on 16 vCPUs (Intel Xeon).", "HSE06 ground state, with core levels and field gradients, in VASP (160 atoms): 2,670 s on 16 vCPUs (AMD EPYC)."]}